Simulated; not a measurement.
{"formula": "Sr2ScF7", "space_group": "P2_1/c", "property": "pair of antisites", "of": {"defect": "Sc and Sr on each other's sites", "charge": 0}, "method": {"name": "r²SCAN supercell, relaxed in a fixed cell", "program": "dft", "known_error": "It wasn't checked against measurement; in our tests larger cells changed it by up to 0.52 eV, and may change it by more where the two atoms aren't neighbours or leave their sites."}, "notes": ["Two nearby atoms of unlike elements, from among Sc and Sr, were exchanged in a supercell of 120 atoms that repeats every 9.9 Å, and all atoms were relaxed in the fixed cell.", "Only the neutral defect was calculated, though in a crystal with a gap a charged one may cost less.", "An element's sites are numbered in the order in which the structure lists them.", "The remaining notes are on the crystal's structure and ground state.", "The gap of a halide in r²SCAN is typically 25 to 35% too narrow, by our tests."], "values": {"energy_to_exchange_two_nearby_atoms_eV": 1.9}, "structure": {"cell": {"a": 5.426, "b": 12.186, "c": 8.233, "beta": 90.52}, "sites": [["Sr", "4e", 0.2369, 0.0618, 0.3238], ["Sr", "4e", 0.2366, 0.7204, 0.4469], ["Sc", "4e", 0.2791, 0.1257, 0.7854], ["F", "4e", 0.0156, 0.2457, 0.3048], ["F", "4e", 0.0166, 0.1048, 0.5918], ["F", "4e", 0.2029, 0.5381, 0.2893], ["F", "4e", 0.2067, 0.138, 0.0275], ["F", "4e", 0.3808, 0.574, 0.6279], ["F", "4e", 0.4905, 0.2309, 0.2963], ["F", "4e", 0.4908, 0.1051, 0.5762]], "relaxed_in": "r²SCAN", "starting_structure": "a calculated one from the Materials Project"}, "ground_state": {"method": "r²SCAN", "program": "dft", "energy_above_hull_meV_per_atom": 0, "magnetic_order": "none"}, "notes_on_the_results": {"notes": ["The cheapest pair is Sc–Sr2 (3.76 Å), whose exchange takes 1.90 eV.", "The mean distance to the atoms that were nearest to each site goes from 2.09 to 2.41 Å with Sr on Sc's site (7 F, which end at 2.33 to 2.53 Å) and from 2.55 to 2.33 Å with Sc on Sr2's site (9 F, which end at 2.03 to 3.38 Å). Those atoms are each site's nearest before the swap, and needn't be so afterwards. The distances that shorten by 0.4 Å or more, to under 3.6 Å, are 1 F–Sc from 2.45 to 2.03 Å, 1 F–Sc from 2.62 to 2.04 Å, 1 F–Sc from 3.72 to 3.31 Å, 1 F–F from 3.13 to 2.63 Å, 1 F–F from 4.05 to 2.94 Å, 1 F–F from 3.51 to 2.99 Å and 3 more, which may include new bonds. One F atom moves by 0.8 Å.", "The crystal's gap in r²SCAN is 7.18 eV, and the swap leaves 2.0 electrons in it, about 0.3 eV above the valence band, and 4.0 empty states in it, about 6.6 eV above the valence band. Further empty levels lie down to about 0.2 eV under the conduction band.", "A learned potential (PET-OMat) gave DFT its first guesses. It also pushed the atoms around this pair to look for other minima, and the lowest that it reached in that way led DFT to the form that counts. Also relaxed: Sc–Sr2 (3.76 Å) from its first guess, 0.02 eV higher; Sc–Sr1 (3.88 Å), 0.06 eV higher; Sc–Sr1 (3.83 Å), 0.09 eV higher; Sc–Sr2 (3.86 Å), 0.09 eV higher; Sc–Sr2 (3.60 Å), 0.12 eV higher; Sc–Sr1 (3.72 Å), 0.13 eV higher; Sc–Sr1 (3.60 Å), 0.33 eV higher."]}, "run_times": {"this_property": ["The learned potential PET-OMat, relaxations of a supercell with an antisite pair (120 atoms, 7 defect positions): 80 s on 16 vCPUs (AMD EPYC).", "r²SCAN relaxation in a fixed cell, 9 runs (120 atoms, 4 k-points): from 35 s (4 steps) to 76 s (5 steps) on 16 vCPUs, summing to 7.5 min.", "r²SCAN single point, 24 runs: from 11 s (40 atoms, 36 k-points) to 82 s (120 atoms, 12 k-points) on 16 vCPUs (AMD EPYC), summing to 22 min.", "r²SCAN single point (40 atoms, 12 k-points): 12 s on 4 vCPUs (Intel Xeon).", "Together these used 8.3 vCPU-hours.", "Its runs, timed or not, include those on the perfect crystal."]}}